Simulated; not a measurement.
{"film": "CuAl", "face": "η₂-CuAl(001)", "precursor": "Cu(P(CH3)3)Cp", "co_reactants": ["Al(CH3)2Cl", "H2"], "abbreviations": {"CpH": "cyclopentadiene, C5H6", "Cp": "cyclopentadienyl, C5H5"}, "about": "A calculated cycle of thermal atomic layer deposition (ALD), in growth on one face of the film itself, so it says nothing of nucleation on another material. Its values are calculated, and use a measurement only where they say so. The precursor and the process may never have been tried, and volatility wasn't calculated. * marks an adsorbed species, (g) a gas and (s) a solid. Formulas show which atoms are joined, and no multiple bonds.", "caveat": "In rev-vdW-DF2's tests of this slab with Cl, CO and an adatom, a finer k-mesh than the energies' moved an energy of adsorption by up to 0.02 eV (1.6%), a wider cell (where the site was the same) by 0.01 eV (1.1%), and more held layers by 0.05 eV (3.6%), where the percentages are of those energies' mean size. The film is taken to be this form of the crystal, though it may grow in another, or be amorphous.", "series": ["Thermal ALD on η₂-CuAl(001) with Al(CH3)2Cl and then H2, in which the metal's precursor changes", "Thermal ALD on η₂-CuAl(001) from Cu(P(CH3)3)Cp, in which the co-reactant changes", "Thermal ALD from Cu(P(CH3)3)Cp and Al(CH3)2Cl and then H2, in which the film or its face changes"], "conditions": "Cu(P(CH3)3)Cp at 10 Pa for 2 s, then Al(CH3)2Cl at 100 Pa for 10 s, then H2 at 100 Pa for 10 s, each followed by 5 s in vacuum. Single Al(CH3)2Cl units are in equilibrium with larger molecules, which are taken to land as such units with no barrier.", "method": {"slab": "The slab was cut from the crystal at rev-vdW-DF2's lattice (a = 12.064, b = 4.085, c = 6.914 Å), and is 11.3 Å thick, with its lowest 70% of atoms held and Al and Cu outermost. That cell is monoclinic, with β = 124.9°. In rev-vdW-DF2 it had the lowest surface energy of 43 endings of 6 low-index faces that aren't polar, each in its smallest cell, at chemical potentials midway between those of the film's equilibria with its two neighbouring solids.", "dft": "Plane-wave PAW DFT in our DFT code. Each adsorbed fragment and each step was calculated alone on a slab about 11 to 14 Å wide. Learned potentials proposed poses and paths, and rev-vdW-DF2 gave the structures and the adsorbates' harmonic vibrations. r²SCAN+rVV10, optB88-vdW and RPBE are single points on those. optB88-vdW is close kin to rev-vdW-DF2, so their agreement shows little. RPBE has no dispersion, and can leave a molecule unbound on those structures, which acts as a false barrier to its landing, so its kinetics means little for bulky precursors.", "network": "The steps were listed by rule: the loss of each ligand, the scissions of small fragments, chosen transfers of H and of ligands, and the ways to volatile products. A step outside that list may be faster. A metal complex or silane that any of our cycles doses is taken only in the pose in which it lands, even where a step makes it on the face. Some have a form that is lower by 0.2 to about 2 eV, so such a step can be far too slow. A larger ligand breaks down only by the one or two routes that a rough search with the learned potential PET-MAD found easiest, and takes H in one order. That choice matters: for one Ru precursor, adding other cycles' carbon fragments cut the growth 7 to 600 times, and the precursor's own deposition thousands of times. The co-reactant by itself runs on all this cycle's steps, which depend on the precursor's ligands, so its own deposit, and whether growth counts as self-limited, can differ greatly between cycles on one face.", "rates": "Harmonic transition-state theory, on the adsorbates' own modes less a saddle's lowest, with those under 50 cm⁻¹ raised to that, and ideal gases with their full entropy. There's no tunnelling, and equivalent paths count once. Diffusion and a molecule's landing in its adsorbed state are assumed to have no barrier. An atom joins or leaves a solid, with no barrier, as a bare adatom. On a flat face a lone one usually lies well above the solid, so the last ligand may leave more easily at a real step or island. A metal atom can also do so with one of the face's O, as at a kink, and in a further run with one halogen. Either can give etching, which may or may not be real. Where DFT's layers of a compound film's own elements, or of Al or Zn, gather into islands, atoms also pass straight between those and the solids, which can speed etching as well as growth, though a step's values are a lone adatom's. Other atoms first have to leave theirs.", "simulation": "Our own mean-field rate equations, with 15 sites a nm² and nothing fitted to measurements, ran from the clean face for up to 100 cycles. Residues can go on building up for thousands, so even a growth that isn't marked as still changing may later fall, or stop. By-products never return, one with a metal, Si or B but no C or H leaves no faster than its vapour pressure in that functional allows (where it isn't also a reactant, and the calculated solids and 100 Pa of O2 can make it up; RPBE's is often many powers of ten above the others', and can give false etching), and the face keeps its structure. In a cycle, residues stay on top and block the face, and a solid that their chemical potentials favour is only noted. The precursor was also run by itself, on the steps that all its cycles on this face share, and once more with its metal's carbides, nitrides, oxides and phosphides free to grow and one atomic layer of the film within reach. Any carbon of its own can also become graphite, with no barrier, in a third such run, and in no other. In those three its own O, and its N except on a nitride, are crowded as its other fragments are. No other solid has a surface of its own, so the model can miss the growth of an oxide that ends a real window. The cycles ended sooner only where they repeated exactly, or were very slow to integrate. Any others are marked as still changing if their deposit varied by over 5% plus 0.005 atoms a nm² in the last 30, unless they swing. A swing's mean can depend on the time steps. The metal and each calculated compound of the film's two elements can grow, with no barrier to nucleation or to mixing, though a bare metal atom reaches a compound only through its pure solid, and one atomic layer of the earlier film can react in each cycle, or in the whole of a reactant's run by itself. Many windows rest on that depth. Bare foreign adatoms that are under 1e-20 a site name no solid, unless the face also holds islands of them, or bare carbon chains.", "crowding": "A fragment's binding weakens as in DFT's layers of it, or of one with the same two or more atoms other than H, and steeply beyond the densest, which a small cell can make too sharp for a large ligand. Any other, and NH3, is raised by the layer's spreading pressure times its van der Waals footprint, and if it's volatile by at most its binding. Any attraction in DFT's layers is left out, unless single atoms gather into islands. A gas with a calculated vapour pressure counts as volatile above 1e-4 Pa, a sharp switch that can itself start or stop the growth. Only this cycle's own layers lend their curves, so another cycle on this face may crowd the same fragment differently. A molecule that may lie on top of the layer takes almost no room, so one that evaporates slowly can pile up past a layer. A metal complex's saddle is raised as its reactants are, and any other by the mean of its two sides. There are no hydrogen bonds between unlike species, so NH3 and H2O are hindered too much. In 5678 of our rev-vdW-DF2 calculations of a fragment or a saddle in a layer of another, made after this rule was chosen, the mean rise was 0.52 eV, and 0.80 eV by this rule, whose mean error was 0.50 eV (77% of the rises' mean size). 40% of those layers were of O, CO, Cl or F, and 75% on pure metals. A full layer can jam, since a step's products need their whole size in it, which can give a false lack of growth. Growth can be very sensitive to those sizes: making one residue 7% smaller cut one cycle's a hundredfold, and giving fragments that differ only in H their own sizes, in place of one, moved some onsets by over 200 K, in several functionals alike. The model also assumes that H crowds only H, that bare metal atoms crowd only each other, that a co-reactant's own O, N, halogen, Si, B, Al or Zn species crowd only each other (but for O beside a halide or oxide precursor), and that all the rest crowd each other. In DFT's layers those groups do crowd each other. The assumption stands in for a real layer's defects and for reactions on top of it, so the groups' amounts can add up to more than a real face holds. One further run has a single group. Where a layer was calculated in two cells, and its lone fragment binds more strongly in the wider one than in the narrower, that gain is left out, as is any smaller repulsion."}, "checks_against_measurements": ["This model missed our pass mark against published processes (70% of each outcome right, and temperatures within 50 K, better than guessing their median and 75% in order). So did an earlier version, whose cases guided its changes. It ran at its own doses, on flat faces, and is fitted to no case, but wasn't built blind to any. Growth counted, self-limited or not, at any temperature that the paper tried, unless one foreign solid stayed favoured. The figures are rev-vdW-DF2's. Its new cases are too few for a pass. Of 6 processes that grew the metal, it grew it in 3, but all of those are just old cases with one more dose. In 6 that grew an oxide or a nitride, it grew no metal, but nothing else either. For 7 precursors, its temperatures of decomposition were a mean 219 K from the published ones (42% of the absolute temperature; +162 K with its sign), or 120 K (23%; +40 K) if their carbon can become graphite, against 85 K for guessing their median. Many of the published ones are only upper bounds, and one is disputed. On the old cases, which are no test of the changes, it grew the metal in 19 of the 24 that did (RPBE in 4, and rev-vdW-DF2 in 2 if every adsorbate crowds every other), and wrongly in 3 of the 11 that didn't. It was off by 78 K (16%; +58 K) in 18 lowest reported temperatures of growth, against 47 K for guessing, and by 267 K (50%; +255 K) in 8 of decomposition, or 126 K (24%; +37 K) with graphite, against 86 K. Temperatures outside 50 to 650 °C count as those ends, and without graphite 9 of the 15 precursors didn't decompose below 650 °C. Most of the processes that grew the metal burn the ligands of Ru, Rh or Ir, and none confirms the model's growth from a chloride, or of a silicide or an aluminide.", "The model also missed our pass mark on published processes for Co, Cu, Ni, Pt, W and four nitrides, with no silicide or aluminide among them. They were listed beforehand, but the model was then changed after runs on closely related cycles, and a few weren't calculated. In rev-vdW-DF2 it grew the metal in 13 of 15 that did (7 if every adsorbate crowds every other, and 4 in RPBE), though two of those were only a Cu precursor's own decomposition. The count stayed at 13 until more of nitrogen's steps were added, which made it 14, but that came after these results had been seen, so the gain is no test. It grew the metal in just 2 of 12 more that had been set aside as poorer tests. It grew a conducting nitride in 2 of 10 that did, and only from 450 °C. Of 28 that gave an oxide, another nitride or nothing, it wrongly grew the conductor in 11 (4 with that crowding), and nothing in 14. With O₂ or O₃ as the only co-reactant, all 12 processes of Co, Cu, Ni and W really gave oxides, but it gave the metal in 7. It was off by a mean 122 K (23% of the absolute temperature; +89 K with its sign) in 11 lowest reported temperatures of growth, most of all on the nitrides, against 79 K for guessing their median. In 11 temperatures of decomposition, many only bounds and none on Cu or Ni, it was off by 264 K (51%; +264 K), or 135 K (26%; +84 K) with graphite, against 66 K. Those figures count as 650 °C the 2 that didn't grow below that, and the 7 that didn't decompose (1 with graphite).", "Against the tabulated enthalpies of 26 whole reactions of 12 precursors (halides, carbonyls and RuO₄), for each molecule of precursor, the mean absolute error was 1.57 eV (47% of the mean size) in rev-vdW-DF2, 1.59 (47%) in r²SCAN+rVV10, 1.94 (57%) in optB88-vdW and 1.76 (52%) in RPBE. Every one was too far uphill in every method, so the methods' spread doesn't show this error. VASP repeated three of them in all but RPBE, and was a further 0.05 to 0.36 eV uphill (2% to 13% of the error). In rev-vdW-DF2, 93 differences between them of over 0.3 eV (5.1 on average) were 15% off, and 95% had the right sign. So rev-vdW-DF2 missed our pass mark (0.5 eV and 15%). For 3 that burn two precursors' ligands, the mean absolute error was 5.53 eV (8.9% of the mean size) in rev-vdW-DF2, 4.46 (7.1%) in r²SCAN+rVV10, 5.67 (9.1%) in optB88-vdW and 4.88 (7.8%) in RPBE. So rev-vdW-DF2 missed our pass mark (the same).", "Against 15 barriers of small molecules on Ru, Rh, Ir and NiAl, derived from measurements (three are those of functionals that match molecular beams, one of them RPBE), the mean absolute error was 0.41 eV (46% of the mean size) in rev-vdW-DF2, 0.50 (55%) in r²SCAN+rVV10, 0.35 (39%) in optB88-vdW and 0.16 (18%) in RPBE. On average rev-vdW-DF2 put the 7 from the gas 0.56 eV (77%) too low, the 5 splittings on the surface 0.29 eV (31%) too low and the 3 recombinations 0.28 eV (22%) too high. In rev-vdW-DF2, 29 differences between them of over 0.2 eV (0.87 on average) were 58% off, and 86% had the right sign. So rev-vdW-DF2 missed our pass mark (0.2 eV and 25%, with differences under 50% off and 85% right in sign). RPBE met it. Trends between faces are barely tested. No measured case had a halogen, a precursor or a large ligand, or was on Mo or a silicide.", "Against 9 binding energies of H, O and small molecules on Ru, Rh and Ir, derived from measurements, the mean absolute error was 0.33 eV (29% of the mean size) in rev-vdW-DF2, 0.49 (43%) in r²SCAN+rVV10, 0.33 (29%) in optB88-vdW and 0.29 (25%) in RPBE. In rev-vdW-DF2, all of them were too strong. RPBE's error is mostly that of NH₃ and two alkanes, which it binds too weakly or not at all. In rev-vdW-DF2, 7 differences between them of over 0.2 eV (0.61 on average) were 25% off, and 100% had the right sign. So rev-vdW-DF2 missed our pass mark (0.2 eV and 25%, with differences under 50% off and 85% right in sign). Trends between faces are barely tested. No measured case had a halogen, a precursor or a large ligand, or was on Mo or a compound."], "this_network": {"fragments": 86, "steps": {"with a saddle": 110, "with no saddle on their lowest proposed path": 3, "with an estimated top": 1, "dropped, since a fragment of theirs falls apart by itself": 1}, "layers": 15}, "how_steps_are_given": "Each functional's list is the reaction energy and the barrier (electronic, in eV), and log10 of the rate constant per second at 200, 300 and 400 °C. All are for the bare face, and count from reactants that lie apart, so crowding changes them. A rate is the constant times each reactant's coverage, and a landing's is for one site at its dose's pressure. The bonds and the prefactor are rev-vdW-DF2's, and the prefactor goes with the electronic barrier at 300 °C. The lists of fastest steps rank only scissions, chosen transfers and desorption, and not additions or most other reverse steps, which may be faster.", "cycle": {"simulation": "rev-vdW-DF2's at 275 °C", "outcome": "self-limited growth, off the film's composition, with solid C favoured", "its last cycle's balance for each Cu atom, to two figures, without traces but with side reactions, which an endless supply of gas can make huge": "Cu(P(CH3)3)Cp(g) + 1700 [Al(CH3)2Cl]2(g) + 57000 Al(CH3)2Cl(g) + 0.15 H2(g) → 0.08 Cu3Al(s) + 0.72 Cu(s) + 0.17 AlCpCl2(g) + 0.53 AlCp(g) + 30000 Al(CH3)3(g) + 30000 Al(CH3)Cl2(g) + 0.8 AlCl3(g) + 0.3 CpH(g) + P(CH3)3(g) + 2.1 CH3(g)", "route": "One closed route along that cycle's net flows, for one unit of Cu. Others run beside it, so its net reaction needn't be the balance. By rev-vdW-DF2's free energies, about 1e-2 Pa of each by-product would stop it, and the model lets none build up. On balance this route takes up no H2.", "net": {"reaction": "Cu(P(CH3)3)Cp(g) + [Al(CH3)2Cl]2(g) → Cu(s) + AlCp(g) + Al(CH3)Cl2(g) + P(CH3)3(g) + 3 CH3(g)", "electronic energy, and free energy at 200, 300 and 400 °C with each gas at 1 bar, in eV": {"rev-vdW-DF2": [7.21, 4.06, 3.5, 2.94], "r²SCAN+rVV10": [7.14, 4.0, 3.43, 2.87], "optB88-vdW": [7.16, 4.02, 3.45, 2.89], "RPBE": [6.48, 3.34, 2.77, 2.21]}, "agreement": "The functionals agree on the sign at 300 °C, where they differ by up to 0.73 eV, or 22% of its mean size.", "by_other_methods": {"about": "Enthalpy at 298 K, partly from measurement. The gases and the solid's free atoms are in each method, in Gaussians, with rev-vdW-DF2's vibrations. The atoms condense by their elements' measured enthalpies of sublimation (CRC Handbook, 2000), and a compound forms from its elements in rev-vdW-DF2. It has no spin–orbit coupling, whose lowering of a heavy atom would put deposition further downhill. No rate or simulation uses it. Against the tabulated enthalpies of 12 reductions of gaseous halides and oxides by H₂, the mean absolute error was 0.46 eV (20% of the mean size) in ωB97M-V, 0.55 (23%) in ωB97M(2) and 0.35 (15%) in CCSD(T). So ωB97M-V missed our pass mark (0.5 eV and 15%). On the 26 reactions by which the slabs' methods were checked, the mean absolute error was 0.72 eV (21% of the mean size) in ωB97M-V, 0.85 (25%) in ωB97M(2) and 0.32 (9.4%) in CCSD(T). On the 3 that burn ligands, the mean absolute error was 1.68 eV (2.7% of the mean size) in ωB97M-V, 1.68 (2.7%) in ωB97M(2) and 0.32 (2.1%) in CCSD(T) (on the 1 that gave a value). No scored case had Rh or Ir.", "enthalpy_at_25_°C_eV": {"CCSD(T)": 7.55, "ωB97M-V": 7.14, "ωB97M(2)": 7.64}}}, "doses": [{"dose": "Cu(P(CH3)3)Cp", "sum": "1/4 Cu9Al4(s) + Cu(P(CH3)3)Cp(g) → 13/4 Cu(s) + AlCp(g) + P(CH3)3(g)", "steps": [{"step": "Cu(P(CH3)3)Cp(g) → Cu(P(CH3)3)(Cp)*", "rev-vdW-DF2": [-1.92, 0.0, 3.8, 3.7, 3.7], "r²SCAN+rVV10": [-2.04, 0.0, 3.8, 3.7, 3.7], "optB88-vdW": [-2.07, 0.0, 3.8, 3.7, 3.7], "RPBE": [-0.37, 0.0, 1.8, 1.3, 1.0]}, {"step": "Cu(P(CH3)3)(Cp)* → Cu(Cp)* + P(CH3)3*", "rev-vdW-DF2": [-0.53, 0.11, 11.2, 11.4, 11.6], "r²SCAN+rVV10": [-0.66, 0.15, 10.8, 11.1, 11.3], "optB88-vdW": [-0.48, 0.09, 11.4, 11.6, 11.7], "RPBE": [-0.73, 0.21, 10.2, 10.6, 10.8], "bonds_at_the_saddle": "Cu–P 2.59 Å", "log10_prefactor": 12.4}, {"step": "Cu(Cp)* → Cu* + (Cp)*", "rev-vdW-DF2": [0.07, 0.45, 7.4, 8.2, 8.8], "r²SCAN+rVV10": [0.45, 0.76, 4.2, 5.5, 6.5], "optB88-vdW": [-0.06, 0.34, 8.6, 9.2, 9.6], "RPBE": [0.24, 0.64, 5.5, 6.6, 7.4], "bonds_at_the_saddle": "Cu–C 2.72 Å", "log10_prefactor": 12.2}, {"step": "P(CH3)3* → P(CH3)3(g)", "rev-vdW-DF2": [1.37, 1.37, 2.6, 5.0, 6.5], "r²SCAN+rVV10": [1.52, 1.52, 1.0, 3.6, 5.4], "optB88-vdW": [1.42, 1.42, 2.0, 4.5, 6.1], "RPBE": [0.62, 0.62, 10.6, 11.5, 12.1], "log10_prefactor": 17.0}, {"step": "1/4 Cu9Al4(s) → 9/4 Cu(s) + Al*", "reaction_energy_eV": {"rev-vdW-DF2": 0.84, "r²SCAN+rVV10": 1.13, "optB88-vdW": 0.69, "RPBE": 0.91}}, {"step": "Al* + (Cp)* → Al(Cp)*", "note": "Its top isn't a converged saddle, but is held where a learned potential's was.", "rev-vdW-DF2": [0.49, 6.8, 7.9, 8.6], "r²SCAN+rVV10": [0.46, 0.53, 7.0, 8.0, 8.7], "optB88-vdW": [0.54, 0.56, 6.7, 7.7, 8.4], "RPBE": [0.02, 0.45, 7.8, 8.7, 9.2], "log10_prefactor": 12.7}, {"step": "Al(Cp)* → AlCp(g)", "rev-vdW-DF2": [1.3, 1.3, 2.5, 4.7, 6.3], "r²SCAN+rVV10": [1.39, 1.39, 1.5, 3.9, 5.6], "optB88-vdW": [1.35, 1.35, 2.0, 4.3, 5.9], "RPBE": [0.81, 0.81, 7.7, 9.0, 9.9], "log10_prefactor": 16.1}, {"step": "Cu* → Cu(s)", "reaction_energy_eV": {"rev-vdW-DF2": -0.56, "r²SCAN+rVV10": -0.84, "optB88-vdW": -0.5, "RPBE": -0.47}}]}, {"dose": "Al(CH3)2Cl", "sum": "9/4 Cu(s) + [Al(CH3)2Cl]2(g) → 1/4 Cu9Al4(s) + Al(CH3)Cl2(g) + 3 CH3(g)", "steps": [{"step": "[Al(CH3)2Cl]2(g) → 2 Al(CH3)2Cl*", "rev-vdW-DF2": [-1.94, 0.0, 4.4, 2.6, 1.0], "r²SCAN+rVV10": [-2.22, 0.0, 4.7, 3.8, 2.2], "optB88-vdW": [-1.97, 0.0, 4.5, 3.0, 1.4], "RPBE": [-0.6, 0.0, 1.1, -0.8, -2.5]}, {"step": "Al(CH3)2Cl* → Al(CH3)2* + Cl*", "rev-vdW-DF2": [0.17, 0.46, 8.4, 9.2, 9.8], "r²SCAN+rVV10": [0.27, 7.5, 8.5, 9.2], "optB88-vdW": [0.15, 0.44, 8.6, 9.4, 10.0], "RPBE": [0.18, 0.47, 8.3, 9.2, 9.8], "bonds_at_the_saddle": "Al–Cl 3.79 Å", "log10_prefactor": 13.3}, {"step": "Al(CH3)2Cl* → Al(CH3)Cl* + CH3*", "rev-vdW-DF2": [-0.12, 7.1, 8.1, 8.8], "r²SCAN+rVV10": [0.09, 0.65, 6.0, 7.2, 8.0], "optB88-vdW": [-0.2, 0.54, 7.2, 8.2, 8.9], "RPBE": [-0.18, 0.59, 6.7, 7.7, 8.5], "bonds_at_the_saddle": "Al–C 2.60 Å", "log10_prefactor": 12.9}, {"step": "Al(CH3)2* → Al(CH3)* + CH3*", "rev-vdW-DF2": [-0.18, 0.36, 9.6, 10.2, 10.7], "r²SCAN+rVV10": [0.06, 0.47, 8.4, 9.3, 9.9], "optB88-vdW": [-0.29, 0.32, 10.1, 10.7, 11.1], "RPBE": [-0.4, 0.3, 10.3, 10.8, 11.3], "bonds_at_the_saddle": "Al–C 3.56 Å", "log10_prefactor": 13.5}, {"step": "Al(CH3)Cl* + Cl* → Al(CH3)Cl2*", "rev-vdW-DF2": [-0.22, 0.28, 9.4, 9.9, 10.3], "r²SCAN+rVV10": [-0.39, 0.33, 8.9, 9.5, 9.9], "optB88-vdW": [-0.18, 0.25, 9.7, 10.2, 10.5], "RPBE": [-0.19, 0.33, 8.9, 9.5, 9.9], "bonds_at_the_saddle": "Al–Cl 3.48 Å", "log10_prefactor": 12.4}, {"step": "Al(CH3)Cl2* → Al(CH3)Cl2(g)", "rev-vdW-DF2": [2.06, 2.06, -3.8, -0.2, 2.3], "r²SCAN+rVV10": [2.23, 2.23, -5.7, -1.7, 1.0], "optB88-vdW": [2.12, 2.12, -4.5, -0.8, 1.8], "RPBE": [1.25, 1.25, 4.7, 6.9, 8.4], "log10_prefactor": 17.9}, {"step": "Al(CH3)* → Al* + CH3*", "rev-vdW-DF2": [-0.15, 0.39, 7.7, 8.5, 9.0], "r²SCAN+rVV10": [-0.12, 0.43, 7.3, 8.1, 8.7], "optB88-vdW": [-0.17, 0.39, 7.8, 8.5, 9.0], "RPBE": [0.01, 0.63, 5.2, 6.3, 7.1], "bonds_at_the_saddle": "Al–C 3.16 Å", "log10_prefactor": 11.9}, {"step": "CH3* → CH3(g)", "times": "3", "rev-vdW-DF2": [2.46, 2.46, -9.4, -5.0, -2.0], "r²SCAN+rVV10": [2.31, 2.31, -7.8, -3.7, -0.9], "optB88-vdW": [2.5, 2.5, -9.7, -5.3, -2.2], "RPBE": [2.09, 2.09, -5.4, -1.8, 0.8], "log10_prefactor": 16.6}, {"step": "9/4 Cu(s) + Al* → 1/4 Cu9Al4(s)", "reaction_energy_eV": {"rev-vdW-DF2": -0.84, "r²SCAN+rVV10": -1.13, "optB88-vdW": -0.69, "RPBE": -0.91}}]}]}, "competing_reactions": {"fastest_steps_of_each_reactant_and_ligand": {"Cu(P(CH3)3)(Cp)*": [{"step": "Cu(P(CH3)3)(Cp)* → Cu(P(CH3)3)* + (Cp)*", "note": "Its lowest proposed path had no saddle. Any further barrier is the height of a pose on that path over the lowest one.", "rev-vdW-DF2": [-0.8, 0.0, 13.0, 13.1, 13.1], "r²SCAN+rVV10": [-0.7, 0.0, 13.0, 13.1, 13.1], "optB88-vdW": [-0.82, 0.0, 13.0, 13.1, 13.1], "RPBE": [-0.92, 0.0, 13.0, 13.1, 13.1], "log10_prefactor": 13.1}, {"step": "Cu(P(CH3)3)(Cp)* → Cu(Cp)* + P(CH3)3*", "values": "as above"}, {"step": "Cu(P(CH3)3)(Cp)* + H* → Cu(P(CH3)3)* + CpH*", "note": "Its top is the highest of several saddles.", "rev-vdW-DF2": [-1.02, 0.64, 6.3, 7.4, 8.1], "r²SCAN+rVV10": [-0.99, 0.71, 5.5, 6.7, 7.6], "optB88-vdW": [-0.99, 0.63, 6.4, 7.4, 8.2], "RPBE": [-1.08, 0.6, 6.7, 7.7, 8.4], "bonds_at_the_saddle": "Cu–C 2.48 Å, C–H 1.68 Å", "log10_prefactor": 13.0}, {"step": "Cu(P(CH3)3)(Cp)* → Cu(P(CH3)3)Cp(g)", "rev-vdW-DF2": [1.92, 1.92, -1.5, 1.9, 4.2], "r²SCAN+rVV10": [2.04, 2.04, -2.8, 0.8, 3.4], "optB88-vdW": [2.07, 2.07, -3.1, 0.6, 3.1], "RPBE": [0.37, 0.37, 13.0, 13.1, 13.1], "log10_prefactor": 18.8}], "Al(CH3)2Cl*": [{"step": "Al(CH3)2Cl* → Al(CH3)2* + Cl*", "values": "as above"}, {"step": "Al(CH3)2Cl* → Al(CH3)Cl* + CH3*", "values": "as above"}, {"step": "Al(CH3)2Cl* → Al(CH3)2Cl(g)", "rev-vdW-DF2": [1.61, 1.61, 1.6, 4.4, 6.4], "r²SCAN+rVV10": [1.83, 1.83, -0.8, 2.5, 4.7], "optB88-vdW": [1.65, 1.65, 1.2, 4.1, 6.1], "RPBE": [0.77, 0.77, 10.6, 11.8, 12.7], "log10_prefactor": 18.6}], "H2*": [{"step": "H2* → H2(g)", "rev-vdW-DF2": [0.05, 0.05, 12.0, 12.0, 11.9], "r²SCAN+rVV10": [0.05, 0.05, 12.1, 12.0, 11.9], "optB88-vdW": [0.06, 0.06, 11.9, 11.9, 11.8], "RPBE": [-0.01, 0.0, 12.7, 12.5, 12.4], "log10_prefactor": 12.4}, {"step": "H2* → 2 H*", "rev-vdW-DF2": [-0.36, 0.49, 6.2, 6.9, 7.3], "r²SCAN+rVV10": [-0.34, 0.64, 4.6, 5.6, 6.2], "optB88-vdW": [-0.46, 0.47, 6.5, 7.1, 7.5], "RPBE": [-0.26, 0.63, 4.7, 5.7, 6.3], "bonds_at_the_saddle": "H–H 0.97 Å", "log10_prefactor": 11.2}], "P(CH3)3*": [{"step": "P(CH3)3* → P(CH3)3(g)", "values": "as above"}, {"step": "P(CH3)3* → P(CH3)2* + CH3*", "rev-vdW-DF2": [-0.59, 1.73, -4.1, -1.0, 1.2], "r²SCAN+rVV10": [-0.48, 1.98, -6.8, -3.2, -0.7], "optB88-vdW": [-0.68, 1.69, -3.8, -0.7, 1.4], "RPBE": [-0.58, 1.86, -5.6, -2.2, 0.2], "bonds_at_the_saddle": "C–P 2.41 Å", "log10_prefactor": 14.2}], "(Cp)*": [{"step": "(Cp)* → cyclo[CCHCHCHCH]* + H*", "rev-vdW-DF2": [0.1, 1.41, -0.6, 1.7, 3.4], "r²SCAN+rVV10": [0.19, 1.52, -1.7, 0.8, 2.6], "optB88-vdW": [0.0, 1.41, -0.5, 1.8, 3.4], "RPBE": [0.16, 1.37, -0.2, 2.1, 3.7], "bonds_at_the_saddle": "C–H 1.66 Å", "log10_prefactor": 14.1}], "CH3*": [{"step": "CH3* → CH2* + H*", "rev-vdW-DF2": [0.47, 1.75, -4.9, -2.0, 0.1], "r²SCAN+rVV10": [0.65, 1.89, -6.4, -3.1, -0.9], "optB88-vdW": [0.37, 1.79, -5.3, -2.3, -0.1], "RPBE": [0.61, 1.88, -6.2, -3.0, -0.8], "bonds_at_the_saddle": "C–H 1.62 Å", "log10_prefactor": 13.5}, {"step": "CH3* → CH3(g)", "values": "as above"}]}, "the_precursor_alone": {"about": "One dose and purge of the precursor on the clean face at 400 °C, in rev-vdW-DF2's simulation.", "gases_given_off_less_taken_up_per_nm2": {"Cu(P(CH3)3)Cp(g)": -15, "P(CH3)3(g)": 15, "AlCp(g)": 7.5, "CpH(g)": 4.0, "H2(g)": 1.3}, "left_on_each_nm2": {"Cu*": 8.2, "cyclo[CCCHCHCH]*": 3.3}, "one_of_its_routes": "Cu(P(CH3)3)Cp(g) → Cu(s) + 2/3 CpH(g) + P(CH3)3(g) + 1/3 cyclo[CCCHCHCH]*", "steps": [{"step": "Cu(P(CH3)3)Cp(g) → Cu(P(CH3)3)(Cp)*", "values": "as above"}, {"step": "Cu(P(CH3)3)(Cp)* → Cu(P(CH3)3)* + (Cp)*", "values": "as above"}, {"step": "Cu(P(CH3)3)* → Cu* + P(CH3)3*", "rev-vdW-DF2": [0.34, 0.83, 3.8, 5.4, 6.4], "r²SCAN+rVV10": [0.5, 0.99, 2.1, 4.0, 5.2], "optB88-vdW": [0.28, 0.77, 4.4, 5.8, 6.8], "RPBE": [0.43, 0.99, 2.1, 3.9, 5.2], "bonds_at_the_saddle": "Cu–P 3.75 Å", "log10_prefactor": 12.6}, {"step": "(Cp)* → cyclo[CCHCHCHCH]* + H*", "times": "1/3", "values": "as above"}, {"step": "cyclo[CCHCHCHCH]* → cyclo[CCCHCHCH]* + H*", "times": "1/3", "rev-vdW-DF2": [0.37, 1.75, -4.1, -1.1, 1.0], "r²SCAN+rVV10": [0.35, 1.67, -3.3, -0.4, 1.6], "optB88-vdW": [0.34, 1.86, -5.4, -2.1, 0.1], "RPBE": [0.5, 1.91, -5.8, -2.5, -0.2], "bonds_at_the_saddle": "C–H 1.76 Å", "log10_prefactor": 14.3}, {"step": "(Cp)* + H* → CpH*", "times": "2/3", "rev-vdW-DF2": [-0.22, 0.65, 5.3, 6.4, 7.2], "r²SCAN+rVV10": [-0.29, 0.68, 5.0, 6.2, 7.0], "optB88-vdW": [-0.17, 0.67, 5.2, 6.3, 7.2], "RPBE": [-0.17, 0.65, 5.4, 6.5, 7.3], "bonds_at_the_saddle": "C–H 1.70 Å", "log10_prefactor": 12.2}, {"step": "CpH* → CpH(g)", "times": "2/3", "rev-vdW-DF2": [1.64, 1.64, 1.1, 4.0, 6.1], "r²SCAN+rVV10": [1.73, 1.73, 0.2, 3.3, 5.4], "optB88-vdW": [1.73, 1.73, 0.2, 3.3, 5.4], "RPBE": [0.63, 0.63, 11.9, 13.0, 13.1], "log10_prefactor": 18.5}, {"step": "P(CH3)3* → P(CH3)3(g)", "values": "as above"}, {"step": "Cu* → Cu(s)", "values": "as above"}]}, "by_thermodynamics": {"about": "Each reactant's most favourable overall reaction by itself or with the film, whatever its rate, among the calculated solids and this network's gases, by rev-vdW-DF2's free energy at 300 °C.", "Cu(P(CH3)3)Cp": {"reaction": "67/5 CuAl(s) + Cu(P(CH3)3)Cp(g) → 8/5 Cu9Al4(s) + 3/2 Al4C3(s) + AlP(s) + 7/2 CH4(g)", "electronic energy, and free energy at 200, 300 and 400 °C with each gas at 1 bar, in eV": {"rev-vdW-DF2": [-5.16, -6.55, -6.78, -7.01], "r²SCAN+rVV10": [-5.78, -7.17, -7.4, -7.63], "optB88-vdW": [-5.94, -7.33, -7.56, -7.79], "RPBE": [-3.46, -4.85, -5.08, -5.31]}, "agreement": "The functionals agree on the sign at 300 °C, where they differ by up to 2.48 eV, or 37% of its mean size."}, "Al(CH3)2Cl": {"reaction": "Al(CH3)2Cl(g) → 1/6 Al4C3(s) + 1/3 AlCl3(s) + 3/2 CH4(g)", "electronic energy, and free energy at 200, 300 and 400 °C with each gas at 1 bar, in eV": {"rev-vdW-DF2": [-1.28, -1.12, -1.09, -1.06], "r²SCAN+rVV10": [-1.42, -1.27, -1.24, -1.2], "optB88-vdW": [-1.3, -1.15, -1.12, -1.08], "RPBE": [-0.7, -0.54, -0.51, -0.48]}, "agreement": "The functionals agree on the sign at 300 °C, where they differ by up to 0.73 eV, or 74% of its mean size."}, "H2": "none"}, "decomposition_in_the_gas": {"method": "Single points in Gaussian bases in our DFT code, on PBE0-D3(BJ) structures, for the single steps that a search with the learned potential OrbMol-v2 found likeliest. Saddles have transition-state theory's rates, and bonds that break without one a ceiling, from rejoining at every collision. The rates are for 10 Pa of the vapour in 100 Pa of N2, and are forward ones alone, so less is lost where the products rejoin. Surfaces, chains and routes of several steps aren't counted, and can be far faster. Against 5 measured rates of silanes' and aluminium alkyls' eliminations at high pressure, the rates were off by a mean factor of 18.1 in ωB97M-V, 19.8 in PBE0-D3(BJ) and 86.0 in r²SCAN-D4. As free-energy barriers, in ωB97M-V, 8 differences between them of over 0.2 eV (0.68 on average) were 29% off, and 100% had the right sign. So ωB97M-V missed our pass mark (tenfold, with differences under 50% off and 85% right in sign). No transition metal's rate was checked, nor the slowing at low pressure. These rates aren't in the simulation.", "Cu(P(CH3)3)Cp": {"fastest_at_400_°C": "Cu(P(CH3)3)Cp → CuCp + P(CH3)3", "doubts": ["Some of these results are doubtful; see the notes after them."], "log10 of a ceiling on the calculated channels' forward rate per second at 200, 300 and 400 °C": {"ωB97M-V": [-5.2, -1.2, 1.6], "PBE0-D3(BJ)": [-7.0, -2.7, 0.3], "r²SCAN-D4": [-10.7, -5.7, -2.3], "ωB97M(2)": [-9.4, -4.7, -1.4], "CCSD(T)": [-8.1, -3.6, -0.4]}, "notes_on_the_results": {"doubts": ["ωB97M-V's energy of Cu(P(CH3)3)Cp → CuCp + P(CH3)3 is 26 kJ/mol below CCSD(T)'s 240 (both electronic), so the main value is unsure."]}}, "Al(CH3)2Cl": {"fastest_at_400_°C": "Al(CH3)2Cl → Al(CH3)Cl + CH3", "doubts": ["Some of these results are doubtful; see the notes after them."], "log10 of a ceiling on the calculated channels' forward rate per second at 200, 300 and 400 °C": {"ωB97M-V": [-21.8, -14.8, -9.9], "PBE0-D3(BJ)": [-19.4, -12.7, -8.2], "r²SCAN-D4": [-18.0, -11.5, -7.2], "ωB97M(2)": [-21.3, -14.4, -9.6], "CCSD(T)": [-20.6, -13.8, -9.1]}, "notes_on_the_results": {"doubts": ["The splitting of Al2(CH3)4Cl2 isn't counted as decomposition. In ωB97M-V, 0.942% of the formula units in 10 Pa are single Al(CH3)2Cl at 100 °C, and 100% at 400 °C. The total lacks their reactions with each other, and the oligomers' own channels."]}}, "H2": {"fastest_at_400_°C": "H2 → 2 H", "log10 of a ceiling on the calculated channels' forward rate per second at 200, 300 and 400 °C": {"ωB97M-V": [-39.8, -31.6, -25.8], "PBE0-D3(BJ)": [-38.0, -30.1, -24.5], "r²SCAN-D4": [-39.4, -31.3, -25.6], "ωB97M(2)": [-39.8, -31.6, -25.8], "CCSD(T)": [-40.2, -31.9, -26.1]}}}}, "simulated_growth": {"about": "Simulated every 25 °C. Growth is the metal's atoms a nm² in the last cycle, and counts from 0.15. It's unlimited, as in chemical vapour deposition, if it's over 30 or if a dose of the precursor by itself still deposits over a quarter as much after 200 to 1,900 s of it, on the shared steps, which lack any traps or routes that this cycle's add. That deposit may then still be changing, by tenfold or more. What one reactant deposits otherwise is named at about that share, and etching is a net loss of the metal. Such rates assume an endless supply of gas. Self-limited growth needn't be saturated, since the cycle may clear the residues that stop a reactant by itself. A window is where growth is self-limited, the metal's share of the deposit is within 9 at.% of the film's, the precursor doesn't go on depositing with its residues, and no foreign solid is named. One is named only if it's favoured at the end of every dose (in unlimited growth, of the precursor's), among the elements and the incomplete set of compounds, nearly all binary, that were calculated. The face also has to hold over one atom a nm² of each of its foreign elements, even if only in whole ligands, so a solid may be favoured within a window too. Of several, the one that gains most for each of its atoms is named, though another may be more stable. Where the cycles swing, and no solid passes that test in all of them, one that passes it in over half of them is named. Wherever growth passed those tests as self-limited, up to five cycles were also run with the precursor's dose 100 times as long, and likewise with that of any co-reactant with Al or Zn. The precursor's part of a deposit is its metal, and that co-reactant's is all the rest. Unless that part was then under 4.5 atoms a nm², or under 7.5 times the usual growth, whole runs followed with the dose 10 and 100 times as long, and one that swings gives its mean. A rise from one length to the next is steep if each usual dose's length adds over 0.15 atoms a nm², and over a quarter of the usual growth. Growth doesn't count as self-limited where that part passes 45 atoms a nm² (80 for the precursor on a metal, with a co-reactant of Si or B, or with one of Al or Zn where the precursor alone deposits under 0.15) with or after a steep rise, even if it then levels off. Where the hundredfold dose gave under 45, but over 13.5 and over 22.5 times the usual growth, a dose 1,000 times as long was run too, which counts only if its own rise is steep. All those runs start from the clean face, which a longer dose can poison sooner, so a rise can be missed. The amounts are given up to 400 °C, and not for the further runs. All four functionals put every checked deposition from a halide, a carbonyl or RuO4 too far uphill, by about half of its enthalpy's mean size, so a lack of growth, or etching, may be false even where they agree.", "doubt": "As the precursor lands, a ligand already lets go of much of its hold on the metal, so its binding includes that, and its first barriers aren't those of the whole molecule. Whether a search finds such a form is partly chance, and can make similar precursors' binding differ by over 2 eV. The precursor's carbon has no sink in the model's main runs, so any that stays shuts the face, and limits the growth by assumption. A lack of deposition by the precursor alone, or a window's upper end, is therefore no sign that it's stable. In the other limit, if its carbon can also become graphite with no barrier, which may be too easy, the precursor alone first goes on depositing at 475 °C in rev-vdW-DF2. Only bare C atoms and chains become graphite, so any other fragments can jam the face, and delay that by over 100 K. At 325 to 350 °C in RPBE the cycles don't settle, but swing, and their mean is given. Such swings need the model's uniform layer, and may not be real. In rev-vdW-DF2 at 300 to 400 °C a dose converts or removes nearly all of the main solid in the one layer within reach, so with a deeper reach it might go on. Near or below the simulated amounts of CH3* and Cl*, DFT's layers rebuild the face or react, so their saturation is unsure, and a real face may go on reacting.", "rev-vdW-DF2": {"outcomes": {"50 °C": "self-limited growth, off the film's composition", "75 °C": "no growth of CuAl", "100 to 150 °C": "no growth of CuAl, with solid C favoured", "175 to 275 °C": "self-limited growth, off the film's composition, with solid C favoured", "300 to 525 °C": "self-limited growth, off the film's composition, with solid C favoured; a dose converts or removes nearly all of the main solid within reach, so the amounts may depend on that assumed depth", "550 °C": "self-limited growth, off the film's composition; a dose converts or removes nearly all of the main solid within reach, so the amounts may depend on that assumed depth", "575 to 650 °C": "growth; a dose converts or removes nearly all of the main solid within reach, so the amounts may depend on that assumed depth; the deposit rises steeply with a longer dose of Al(CH3)2Cl, to several layers"}, "°C": [100, 150, 200, 250, 300, 350, 400], "Cu in a cycle": [0.012, 0.053, 0.4, 1.0, 4.0, 8.2, 10], "Al in a cycle": [0, 0, 0.0081, 0.049, 1.0, 3.6, 4.5], "Cu from the precursor alone, with no sink for its carbon": [0, 0.0064, 0, 0.013, 0, 0, 0], "Cu from the precursor alone, if its residues can form solids, and its carbon graphite, with no barrier": [0, 0.0064, 0, 0.013, 0, 0, 0.012], "still_changing_in_the_last_cycle": "50 °C", "earlier_cycles_that_did_grow_where_the_last_doesn't,_if_ten_or_more": {"75 °C": 21, "100 °C": 12, "125 °C": 11, "150 °C": 10}, "C left in broken ligands by its first dose": [0.0089, 0.82, 11, 16, 16, 16, 16]}, "r²SCAN+rVV10": {"outcomes": {"50 to 75 °C": "no growth of CuAl", "100 to 125 °C": "self-limited growth, off the film's composition", "150 to 200 °C": "self-limited growth, off the film's composition, with solid C favoured", "225 to 275 °C": "self-limited growth, off the film's composition, with solid C favoured; a dose converts or removes nearly all of the main solid within reach, so the amounts may depend on that assumed depth", "300 °C": "self-limited growth, off the film's composition, with solid C favoured", "325 °C": "growth, with solid C favoured; a dose converts or removes nearly all of the main solid within reach, so the amounts may depend on that assumed depth; the deposit rises steeply with a longer dose of Al(CH3)2Cl, to several layers", "350 °C": "growth, with solid C favoured; a dose converts or removes nearly all of the main solid within reach, so the amounts may depend on that assumed depth; the co-reactant by itself, from the clean face, goes on depositing its own metal", "375 °C": "growth, off the film's composition, with solid C favoured; a dose converts or removes nearly all of the main solid within reach, so the amounts may depend on that assumed depth; the co-reactant by itself, from the clean face, goes on depositing its own metal", "400 to 425 °C": "the cycles deposit an excess of the co-reactant's metal, off the film's composition, with solid C favoured; a dose converts or removes nearly all of the main solid within reach, so the amounts may depend on that assumed depth; the co-reactant by itself, from the clean face, goes on depositing its own metal", "450 to 525 °C": "the cycles deposit an excess of the co-reactant's metal, off the film's composition, with solid Al4C3 favoured; a dose converts or removes nearly all of the main solid within reach, so the amounts may depend on that assumed depth; the co-reactant by itself, from the clean face, goes on depositing its own metal", "550 to 650 °C": "the cycles deposit an excess of the co-reactant's metal, off the film's composition; a dose converts or removes nearly all of the main solid within reach, so the amounts may depend on that assumed depth; the co-reactant by itself, from the clean face, goes on depositing its own metal"}, "°C": [100, 150, 200, 250, 300, 350, 400], "Cu in a cycle": [0.42, 1.2, 1.1, 2.8, 4.5, 12, 19], "Al in a cycle": [0, 0, 0.39, 1.4, 2.9, 13, 57], "Cu from the precursor alone, with no sink for its carbon": [0, 0.015, 0.019, 0, 0, 0, 0], "Cu from the precursor alone, if its residues can form solids, and its carbon graphite, with no barrier": [0, 0.015, 0.019, 0, 0, 0, 0.022], "atoms from Al(CH3)2Cl alone, in one dose after a long exposure of the clean face": [0, 0, 0, 0, 0.26, 3.3, 58], "atoms a nm² in a cycle with longer doses of Al(CH3)2Cl": {"300 °C": {"times as long": [1, 10, 100], "Cu": [4.5, 9.7, 16], "Al": [2.9, 10, 52]}, "325 °C": {"times as long": [1, 10, 100], "Cu": [7.2, 15, 19], "Al": [7.2, 26, 220]}}, "still_changing_in_the_last_cycle": "50 and 175 °C", "earlier_cycles_that_did_grow_where_the_last_doesn't,_if_ten_or_more": {"50 °C": 18, "75 °C": 24}, "C left in broken ligands by its first dose": [0, 0.045, 1.9, 12, 16, 16, 16], "at_75_°C_where_the_cycles_give_no_growth": {"left_on_each_nm2": {"Cl*": 7.5, "CH3*": 5.8, "Cu*": 1.2, "(Cp)*": 0.87}, "most_limiting_step": "H2* → 2 H*, in the dose and purge of H2. Its barrier on the bare face is 0.64 eV. Made ten times faster both ways, it raises the growth a few cycles later from 0.098 to 0.67, the most of 16 tried that pile up no residue. Over the last 20 of 200 more cycles the mean growth is 0.67 with that haste, and 0.093 without."}}, "optB88-vdW": {"outcomes": {"50 to 75 °C": "self-limited growth, off the film's composition", "100 to 175 °C": "no growth of CuAl, with solid C favoured", "200 to 275 °C": "self-limited growth, off the film's composition, with solid C favoured", "300 to 550 °C": "self-limited growth, off the film's composition, with solid C favoured; a dose converts or removes nearly all of the main solid within reach, so the amounts may depend on that assumed depth", "575 to 600 °C": "growth, off the film's composition, with solid C favoured; a dose converts or removes nearly all of the main solid within reach, so the amounts may depend on that assumed depth; the deposit rises steeply with a longer dose of Al(CH3)2Cl, to several layers", "625 to 650 °C": "growth, off the film's composition; a dose converts or removes nearly all of the main solid within reach, so the amounts may depend on that assumed depth; the deposit rises steeply with a longer dose of Al(CH3)2Cl, to several layers"}, "°C": [100, 150, 200, 250, 300, 350, 400], "Cu in a cycle": [0.074, 0.04, 0.22, 0.89, 2.9, 5.9, 7.2], "Al in a cycle": [0, 0, 0, 0.038, 0.51, 2.6, 3.1], "Cu from the precursor alone, with no sink for its carbon": [0, 0, 0, 0, 0.0051, 0.0067, 0], "Cu from the precursor alone, if its residues can form solids, and its carbon graphite, with no barrier": [0, 0, 0, 0, 0.0052, 0.0099, 0], "still_changing_in_the_last_cycle": "50 and 250 °C", "earlier_cycles_that_did_grow_where_the_last_doesn't,_if_ten_or_more": {"100 °C": 16, "125 °C": 12, "150 °C": 11}, "C left in broken ligands by its first dose": [0.01, 0.92, 12, 16, 16, 16, 16]}, "RPBE": {"outcomes": {"50 to 125 °C": "no growth of CuAl", "150 to 200 °C": "no growth of CuAl, with solid C favoured", "225 to 250 °C": "self-limited growth, off the film's composition, with solid C favoured", "275 to 325 °C": "self-limited growth, off the film's composition, with solid C favoured; a dose converts or removes nearly all of the main solid within reach, so the amounts may depend on that assumed depth", "350 to 400 °C": "self-limited growth, with solid C favoured; a dose converts or removes nearly all of the main solid within reach, so the amounts may depend on that assumed depth", "425 °C": "self-limited growth; a dose converts or removes nearly all of the main solid within reach, so the amounts may depend on that assumed depth", "450 to 525 °C": "growth; a dose converts or removes nearly all of the main solid within reach, so the amounts may depend on that assumed depth; the co-reactant by itself, from the clean face, goes on depositing its own metal", "550 to 575 °C": "growth, off the film's composition; a dose converts or removes nearly all of the main solid within reach, so the amounts may depend on that assumed depth; the co-reactant by itself, from the clean face, goes on depositing its own metal", "600 °C": "growth; a dose converts or removes nearly all of the main solid within reach, so the amounts may depend on that assumed depth; the co-reactant by itself, from the clean face, goes on depositing its own metal", "625 to 650 °C": "self-limited growth, off the film's composition"}, "°C": [100, 150, 200, 250, 300, 350, 400], "Cu in a cycle": [0.017, 0.024, 0.12, 0.96, 2.6, 4.7, 8.2], "Al in a cycle": [0, -0.0052, 0.022, 0.33, 1.2, 4.2, 8.2], "Cu from the precursor alone, with no sink for its carbon": [0.005, 0.0086, 0, 0, 0.019, 0, 0], "Cu from the precursor alone, if its residues can form solids, and its carbon graphite, with no barrier": [0.005, 0.0086, 0, 0, 0.019, 0, 0], "still_changing_in_the_last_cycle": "175 °C", "earlier_cycles_that_did_grow_where_the_last_doesn't,_if_ten_or_more": {"200 °C": 29}, "where_the_layer_swings_from_cycle_to_cycle_so_that_the_last_ones'_mean_is_given": "325 to 350 °C", "C left in broken ligands by its first dose": [0, 0.6, 4.8, 7.0, 7.0, 6.0, 5.7], "at_200_°C_where_the_cycles_give_no_growth": {"left_on_each_nm2": {"Cu*": 8.2, "Cl*": 2.4, "cyclo[CCHCHCHCH]*": 2.4}}}, "rev-vdW-DF2, if every adsorbate crowds every other": {"50 to 125 °C": "no growth of CuAl", "150 to 175 °C": "no growth of CuAl, with solid C favoured", "200 °C": "self-limited growth, off the film's composition, with solid C favoured", "225 °C": "no growth of CuAl, with solid C favoured", "250 to 325 °C": "self-limited growth, off the film's composition, with solid C favoured", "350 to 400 °C": "self-limited growth, off the film's composition, with solid C favoured; a dose converts or removes nearly all of the main solid within reach, so the amounts may depend on that assumed depth", "425 °C": "self-limited growth, with solid C favoured; a dose converts or removes nearly all of the main solid within reach, so the amounts may depend on that assumed depth", "450 °C": "self-limited growth, off the film's composition, with solid C favoured; a dose converts or removes nearly all of the main solid within reach, so the amounts may depend on that assumed depth", "475 to 650 °C": "self-limited growth, off the film's composition, with solid C favoured"}, "rev-vdW-DF2, if a metal atom can join or leave the film with one halogen, as at a kink": {"50 °C": "self-limited growth, off the film's composition", "75 °C": "no growth of CuAl", "100 to 150 °C": "no growth of CuAl, with solid C favoured", "175 to 275 °C": "self-limited growth, off the film's composition, with solid C favoured", "300 to 525 °C": "self-limited growth, off the film's composition, with solid C favoured; a dose converts or removes nearly all of the main solid within reach, so the amounts may depend on that assumed depth", "550 °C": "self-limited growth, off the film's composition; a dose converts or removes nearly all of the main solid within reach, so the amounts may depend on that assumed depth", "575 to 650 °C": "growth; a dose converts or removes nearly all of the main solid within reach, so the amounts may depend on that assumed depth; the deposit rises steeply with a longer dose of Al(CH3)2Cl, to several layers"}}, "one_simulated_cycle": {"about": "Cycle 100 of rev-vdW-DF2's simulation at 275 °C, on each nm². Only the largest amounts are given.", "doses": [{"dose": "Cu(P(CH3)3)Cp", "gases_given_off_less_taken_up": {"Cu(P(CH3)3)Cp(g)": -1.9, "P(CH3)3(g)": 1.9, "AlCp(g)": 1.0, "AlCpCl2(g)": 0.32, "CpH(g)": 0.29, "H2(g)": 0.023}, "left_after_its_purge": {"Cu*": 8.1, "Cl*": 3.4, "cyclo[CCCHCHCH]*": 2.7, "cyclo[CCHCHCHCH]*": 0.5, "CH2*": 0.12}, "change_in_solids": {"Cu(s)": 5.7, "Cu3Al(s)": -1.1, "Cu9Al4(s)": -0.057}}, {"dose": "Al(CH3)2Cl", "gases_given_off_less_taken_up": {"Al(CH3)2Cl(g)": -110000, "Al(CH3)3(g)": 57000, "Al(CH3)Cl2(g)": 57000, "[Al(CH3)2Cl]2(g)": -3200, "CH3(g)": 3.9, "AlCl3(g)": 1.5, "H2(g)": 0.049}, "left_after_its_purge": {"Cu*": 8.1, "Cl*": 4.0, "cyclo[CCCHCHCH]*": 2.8, "cyclo[CCHCHCHCH]*": 0.38, "CH2*": 0.12}, "change_in_solids": {"Cu(s)": -4.4, "Cu3Al(s)": 1.2, "Cu9Al4(s)": 0.065}}, {"dose": "H2", "gases_given_off_less_taken_up": {"H2(g)": -0.36, "CpH(g)": 0.27, "Al(CH3)Cl2(g)": 0.0055}, "left_after_its_purge": {"Cu*": 8.1, "Cl*": 4.0, "cyclo[CCCHCHCH]*": 2.6, "cyclo[CCHCHCHCH]*": 0.29, "CH2*": 0.12}, "change_in_solids": {"Cu(s)": 0.041}}]}, "simulated_window_up_to_400_°C": {"rev-vdW-DF2": "none", "r²SCAN+rVV10": "none", "optB88-vdW": "none", "RPBE": "none", "agreement": "No functional has one.", "rev-vdW-DF2, if every adsorbate crowds every other": "none", "rev-vdW-DF2, if a metal atom can join or leave the film with one halogen, as at a kink": "none", "self-limited growth, without the window's other conditions": {"rev-vdW-DF2": "50 and 175 to 400 °C", "r²SCAN+rVV10": "100 to 300 °C", "optB88-vdW": "50 to 75 and 200 to 400 °C", "RPBE": "225 to 400 °C"}}}